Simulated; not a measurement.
{"formula": "CaGaSi", "space_group": "I4_1md", "property": "plasma frequency and Fermi velocity", "method": {"name": "r²SCAN", "program": "The DFT code and BoltzTraP2 26.3.1", "known_error": "In our tests on 28 metals, its plasma frequencies missed the measured ones by 13% in the median and were mostly too high, most of all in the magnets Fe and FeSn, at 1.7 and 2.6 times the measured."}, "notes": ["BoltzTraP2 interpolated the bands from 387 irreducible k-points. The sums over the Fermi surface are at 300 K, without spin–orbit coupling. The plasma frequency is Drude's, unscreened. All electrons are taken to have one mean free path λ, which isn't calculated. Correlations that make electrons heavier are left out."], "caution": "The crystal's structure or ground state is in some doubt; see the notes after the results.", "values": {"plasma_frequency_eV": 4.41, "rms_fermi_velocity_1e5_m_per_s": 6.79, "resistivity_times_mean_free_path_1e-16_ohm_m2": 17.6, "lowest_plasma_frequency_eV": 4.27, "highest_plasma_frequency_eV": 4.48, "resistivity_times_mean_free_path_along_best_axis_1e-16_ohm_m2": 17.2, "resistivity_times_mean_free_path_along_worst_axis_1e-16_ohm_m2": 18.4}, "structure": {"cell": {"a": 4.198, "c": 14.387}, "sites": [["Ca", "4a", 0, 0, 0], ["Ga", "4a", 0, 0, 0.4168], ["Si", "4a", 0, 0, 0.5825]], "relaxed_in": "r²SCAN", "starting_structure": "a calculated one from the Alexandria database"}, "ground_state": {"method": "r²SCAN", "program": "dft", "energy_above_hull_meV_per_atom": 24, "magnetic_order": "none"}, "notes_on_the_results": {"notes": ["The plasma frequency is 4.48 eV in the ab plane and 4.27 along c, with a root mean square of 4.41. On their own k-mesh, these sums have 0.34 states per eV and atom at the Fermi level.", "The resistivity times λ is 17.2 × 10⁻¹⁶ Ω m² in the ab plane and 18.4 along c, with a harmonic mean of 17.6.", "The remaining notes are on the crystal's structure and ground state.", "The crystal lies 24 meV per atom above another structure of this formula, one built by analogy with a form of CaGaGe, in space group P6_3/mmc."]}, "run_times": {"this_property": ["r²SCAN single point with band energies, 2 runs (6 atoms, 400 k-points): 17 s (bands at 65 k-points) and 27 s (bands at 161 k-points) on 4 vCPUs (Intel Xeon).", "r²SCAN single point with band energies, 3 runs (6 atoms, 400 k-points): from 5 s to 14 s (both of those: bands at 320 k-points) on 16 vCPUs, summing to 31 s.", "BoltzTraP2, band interpolation and Boltzmann transport, 3 runs (6 atoms, 3 bands): from 6 s (161 irreducible k-points) to 7 s (387 irreducible k-points) on 4 vCPUs (AMD EPYC), summing to 20 s.", "Together these used 13 vCPU-minutes."]}}